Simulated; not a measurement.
{"formula": "TaPt2", "space_group": "Cmcm", "property": "lattice thermal conductivity", "of": {"temperature_K": 600}, "method": {"name": "the phonons' Boltzmann equation with three-phonon, four-phonon and isotope scattering but none by electrons, and wave-like tunnelling between branches, on forces from r²SCAN", "program": "The DFT code, phono3py 4.13 and FourPhonon 1.3, with our own scripts for the force constants", "known_error": "In our test on six metals, against the lattice's part in published calculations that have the electrons' scattering, three came within 15% and three were about 2 to 4 times too high, and four carbides and nitrides that we checked for their high values were 4 to 9 times too high."}, "notes": ["The conductivity is a mean over directions, for the perfect lattice as it is at 0 K, whether or not that survives to this temperature.", "The force constants were fitted to the forces in 156 randomly displaced supercells, without the long-range forces of Born charges, which need a gap.", "In r²SCAN the crystal has no gap, or one of under 0.1 eV. Heat that electrons carry, which is most of a good metal's, is left out, and so is their scattering of phonons. In our test, InAs, InSb and black phosphorus, whose calculated gaps are under 0.1 eV, came within 13% of their measured conductivities. Cu, TiC and θ-TaN came within 15% of the lattice's part in published calculations that have that scattering, but W was 4 times as high. Al was about 2 to 3.5 times as high as published even without it.", "The strongest bonds set the cubic forces' share, which says little of a loosely held atom.", "The carriers' medians are weighted by the heat that each mode carries, and that of the free path needn't be the product of the other two. These medians follow whichever modes still carry the heat, so more scattering can raise them.", "Branches are counted from the lowest at each wavevector.", "The phonons' mesh has 2,366 wavevectors, and a listed mode's share of the heat is that of all its equivalent wavevectors together. The modes nearest Γ also stand for the longer waves that the mesh misses, so their shares, and those of the lowest frequencies, depend on the mesh. The four-phonon rates are sampled at random, so the lifetime and share of a mode that is scattered mostly that way can be far off.", "Tunnelling between branches is in the conductivity, and is left out of the shares of the heat and of the medians. Tunnelling isn't calculated again for any figure in grains, with one isotope or without four-phonon scattering.", "The grains' walls are taken to scatter every phonon.", "The heat capacity and the diffusivity too are the vibrations' alone.", "The supercells' electrons are smeared by 0.2 eV, which weakens any anomaly that comes from the Fermi surface.", "Wavevectors q are in the reciprocal axes of the conventional cell.", "The values leave out spin–orbit coupling."], "caution": "Some of these results are doubtful; see the notes after them.", "values": {"conductivity_W_per_m_K": 1.4, "conductivity_by_axis_W_per_m_K": {"a": 1.4, "b": 1.4, "c": 1.4}, "isotopically_pure_conductivity_W_per_m_K": 1.4, "conductivity_in_100_nm_grains_W_per_m_K": 1.2, "lattice_thermal_diffusivity_mm2_per_s": 0.54, "isochoric_heat_capacity_MJ_per_m3_K": 2.55, "heat_carriers": {"median_free_path_nm": 4.3, "median_speed_km_per_s": 2.0, "median_lifetime_ps": 1.8, "percent_of_heat_capacity_that_carries_half_the_heat": 2.0}, "frequency_below_which_heat_is_carried_cm-1": {"50%": 52, "90%": 117}, "percent_of_heat_by_frequency_cm-1": {"0 to 20": 12, "20 to 40": 29, "40 to 60": 18, "60 to 80": 17, "80 to 100": 9, "100 to 120": 6, "120 to 140": 4, "140 to 160": 3, "over 160": 2}, "percent_of_heat_by_branch": {"1": 26, "2": 17, "3": 20, "4": 8, "5": 10, "6": 3, "7 to 18": 15}, "modes_that_carry_the_most_heat": [{"branch": 3, "at": "q = (1/7, 0, 0)", "equivalent_wavevectors": 2, "frequency_cm-1": 27, "speed_km_per_s": 4.7, "lifetime_ps": 18, "percent_of_heat": 2.3}, {"branch": 3, "at": "q = (0, 1/13, 1/13)", "equivalent_wavevectors": 4, "frequency_cm-1": 31, "speed_km_per_s": 3.9, "lifetime_ps": 15, "percent_of_heat": 2.2}, {"branch": 3, "at": "q = (1/7, 1/13, 1/13)", "equivalent_wavevectors": 8, "frequency_cm-1": 40, "speed_km_per_s": 4.0, "lifetime_ps": 5.8, "percent_of_heat": 1.6}, {"branch": 3, "at": "q = (0, 1/13, 0)", "equivalent_wavevectors": 2, "frequency_cm-1": 26, "speed_km_per_s": 4.7, "lifetime_ps": 12, "percent_of_heat": 1.5}, {"branch": 3, "at": "q = (1/7, 1/13, 0)", "equivalent_wavevectors": 4, "frequency_cm-1": 36, "speed_km_per_s": 4.4, "lifetime_ps": 6.1, "percent_of_heat": 1.2}, {"branch": 1, "at": "q = (1/7, 0, 1/13)", "equivalent_wavevectors": 4, "frequency_cm-1": 14, "speed_km_per_s": 2.0, "lifetime_ps": 27, "percent_of_heat": 1.1}, {"branch": 1, "at": "q = (1/7, 1/13, 1/13)", "equivalent_wavevectors": 8, "frequency_cm-1": 21, "speed_km_per_s": 2.2, "lifetime_ps": 13, "percent_of_heat": 1.1}, {"branch": 2, "at": "q = (1/7, 0, 0)", "equivalent_wavevectors": 2, "frequency_cm-1": 12, "speed_km_per_s": 2.2, "lifetime_ps": 36, "percent_of_heat": 1.1}], "heat_capacity_weighted_anharmonic_linewidth_percent_of_frequency": 5.9, "cubic_forces_at_classical_thermal_displacements_percent_of_harmonic": 24, "four_phonon_percent_of_heat_carrying_phonons_scattering": 18, "tunnelling_percent_of_conductivity": 16}, "structure": {"cell": {"a": 8.436, "b": 4.808, "c": 4.768}, "sites": [["Ta", "4c", 0, 0.2324, 0.25], ["Pt", "8g", 0.162, 0.7212, 0.25]], "relaxed_in": "r²SCAN", "starting_structure": "a measured one from the Crystallography Open Database"}, "ground_state": {"method": "r²SCAN", "program": "dft", "energy_above_hull_meV_per_atom": 0, "magnetic_order": "none"}, "notes_on_the_results": {"notes": ["The conductivity would be 20% higher without four-phonon scattering, and unchanged in the relaxation-time approximation.", "Our own correction for the longest sound waves, which phono3py's mesh samples poorly, gives 7% of the conductivity.", "At 600 K its phonons are strongly damped. Heat then also shifts their frequencies, which is left out, and can change the value by a third or more.", "A separate calculation of its harmonic spectrum, by frozen waves, found no imaginary mode at its own wavevectors."]}, "run_times": {"this_property": ["Drawing of randomly displaced supercells: 1 s on 4 vCPUs (AMD EPYC).", "r²SCAN single point, 156 runs: from 7 s (18 atoms, 60 k-points) to 1.9 min (30 atoms, 98 k-points) on 16 vCPUs, summing to 68 min.", "r²SCAN single point, 4 runs (18 atoms): from 24 s (50 k-points) to 29 s (54 k-points) on 4 vCPUs (AMD EPYC), summing to 1.8 min.", "phono3py and FourPhonon, phonon Boltzmann transport with three-phonon scattering and randomly sampled four-phonon processes, after a fit of force constants to given forces (6 atoms, 2,366 three-phonon q-points): 4.8 min on 16 vCPUs (AMD EPYC).", "Together these used 19 vCPU-hours."]}}